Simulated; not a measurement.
{"title": "Diffusion of Zn through Ru₂Al₃, by Ru vacancies", "series": ["Guests in Ru₂Al₃, on the Ru site", "Zn in intermetallic compounds, on a host atom's site"], "method": "Plane-wave PAW DFT in our DFT code, in a neutral periodic cell of the ideal crystal, of fixed size, at 0 K, with no zero-point energy or spin–orbit coupling. The learned potential PET-MAD-S 1.6 proposed starting structures, and gives none of the values. r²SCAN relaxed them with quicker settings: a 2×2×2 k-mesh, a smearing of 0.2 eV, coarser grids, larger cores for a host's late metals, and plane waves that fade out around 390 eV. r²SCAN's energies are single points at those structures, on a 5×5×5 mesh (interpolated from a coarser one) with that cutoff at 450 eV and a search for lower electronic and magnetic states, and are extrapolated from a smearing of 0.1 eV to none. PBEsol, RPBE and optB86b-vdW gave single points on the coarse mesh, with spin only where r²SCAN has moments and with those structures stretched to each one's own lattice, and take r²SCAN's correction for the mesh.", "search": "The potential found 16 forms and tried 64 paths between them. r²SCAN then made 14 relaxations, screened the saddles that could matter by single points, and made 7 climbing-image elastic bands, from bent starts. No saddle's vibrations were calculated. The search allows one vacancy, within 5.5 Å of the guest, and at most one host atom on a wrong site, so it leaves out clusters of vacancies. This is diffusion through the perfect lattice, while in a real film grain boundaries are often much faster.", "definitions": "The migration barrier is the highest saddle of the lowest path found on which the guest can travel without end, over the defect's lowest form. The pair has to travel as a whole, so the vacancy must also get round the guest, or leave it and come back. A binding energy is positive where the two attract. The activation energies are the highest saddle over the lone guest on its site, with and without the cost of making the vacancy, and hold at low temperature while few guests are paired. But where a vacancy costs less than the binding energy, most guests on these sites are paired in equilibrium, so the one with equilibrium vacancies counts from the pair, and equals the migration barrier. Clusters aren't allowed for. A guest that prefers another sort of site has to pay that difference too. A removed host atom goes to a reservoir at either of two limits. Each is where the host meets that pure element (hexagonal close-packed Ru; face-centred cubic Al) or, if that comes first, where the other element's vacancies cost nothing. Each method has its own limits, which are named as in r²SCAN. These are outer bounds, which ignore antisites, the host's other compounds and any that the guest would form. A relaxation volume is by how much the defect would swell the crystal at a fixed shape (which the bulk modulus also assumes), and directions are on the conventional cell's three axes.", "known_errors": "Against measurements, the main method's activation energies with equilibrium vacancies, taken at a pure element's chemical potential or midway between the two and not at these records' narrower limits, were 51% off on average (2.25 eV, and at worst 101% too high, for Mo in MoSi₂) for 10 cases in TiC, ZrC, NbC, NiAl, MoSi₂, TiSi₂, CoSi₂ and TiN, and 9 were too high. That misses our mark for the values. The other functionals erred alike. The cell's size and the search's limits explain a part. The rest, which wasn't tested, is probably that real samples are off stoichiometry, and diffuse by clusters of defects or along boundaries. So diffusion in a real film may be many decades faster. The barrier wasn't checked apart from the other terms. In tests, a final mesh 1.6 times as dense moved 9 barriers by 0.01 eV on average (0.4% of their size, and 0.03 eV at most), and 21 vacancies' formation energies by 0.03 eV on average (1.4% of their size, and 0.13 eV at most). Cells of twice the size moved 14 barriers by 0.09 eV on average (3.0% of their size, and 0.39 eV at most), and 12 vacancies' formation energies by 0.07 eV on average (2.3% of their size, and 0.29 eV at most). VASP in our DFT code's place moved 7 barriers by 0.01 eV on average (0.3% of their size, and 0.02 eV at most), and 4 vacancies' formation energies by 0.01 eV on average (0.3% of their size, and 0.02 eV at most). The search can miss a lower path or form. Of 53 routes that a test searched again, twice as hard and with other potentials, 4 ended with a saddle or a resting form over 0.1 eV lower, and 2 with one that much higher, by up to 23% of the barrier. Binding energies are less sure in proportion. The denser mesh moved 7 of them by 0.03 eV on average (9% of their size, and 0.06 eV at most), and the larger cells moved 10 by 0.04 eV (10%, and 0.14 eV at most).", "doubts": ["Some of these results are doubtful; see the notes after them."], "host": {"name": "Ru₂Al₃", "structure": "Os₂Al₃ type", "space_group": "I4/mmm (139)", "r²SCAN lattice constants, Å": [3.077, 3.077, 14.287], "r²SCAN bulk modulus, GPa": 194, "supercell": "125 sites, at least 13.01 Å from their images", "formation energy, eV per atom": {"r²SCAN": -0.77, "PBEsol": -0.67, "RPBE": -0.67, "optB86b-vdW": -0.67}, "r²SCAN mean Bader charges, e": {"Ru": -2.96, "Al": 1.98}, "r²SCAN chemical potentials, in eV from the pure elements'": {"Ru-rich": {"Ru": 0.0, "Al": -1.28}, "Al-rich": {"Ru": -1.91, "Al": 0.0}}}, "values": {"migration barrier, eV": {"r²SCAN": 3.37, "PBEsol": 3.31, "RPBE": 3.07, "optB86b-vdW": 3.18}, "vacancy's formation energy, eV": {"against pure Ru": {"r²SCAN": 2.63, "PBEsol": 2.42, "RPBE": 2.33, "optB86b-vdW": 2.38}, "Ru-rich": {"r²SCAN": 2.63, "PBEsol": 2.42, "RPBE": 2.33, "optB86b-vdW": 2.38}, "Al-rich": {"r²SCAN": 0.71, "PBEsol": 0.74, "RPBE": 0.64, "optB86b-vdW": 0.71}}, "activation energy with equilibrium vacancies, eV": {"Ru-rich": {"r²SCAN": 5.6, "PBEsol": 5.34, "RPBE": 5.03, "optB86b-vdW": 5.18}, "Al-rich": {"r²SCAN": 3.69, "PBEsol": 3.67, "RPBE": 3.35, "optB86b-vdW": 3.5}}, "binding energy of the lowest pair, eV": {"r²SCAN": 0.39, "PBEsol": 0.38, "RPBE": 0.36, "optB86b-vdW": 0.39}, "activation energy at a fixed concentration of vacancies, eV": {"r²SCAN": 2.98, "PBEsol": 2.93, "RPBE": 2.7, "optB86b-vdW": 2.8}, "r²SCAN binding energy of a pair 5.3 Å apart, partly with the quicker settings, eV": -0.01, "the path's highest hop that moves the guest": {"in which": "the guest moves 3.31 Å", "its top over the lowest pair, eV": {"r²SCAN": 2.27, "PBEsol": 2.21, "RPBE": 2.01, "optB86b-vdW": 2.08}}, "directions": "That barrier is for travel within the (0 0 1) plane or any equivalent. A vacancy that goes further than 5.5 Å from the guest wasn't tried, and might open more directions at that barrier.", "migration barrier in all three dimensions (an upper bound), eV": {"r²SCAN": 6.63, "PBEsol": 6.47, "RPBE": 6.0, "optB86b-vdW": 6.18}, "agreement": "r²SCAN, PBEsol, RPBE and optB86b-vdW put the migration barrier from 3.07 to 3.37 eV, a spread of 9% of r²SCAN's value."}, "rates": {"about": "Each is log₁₀ of a rate in s⁻¹, as ν exp(−E/kT) with that functional's energy. ν is 4.1 THz, the frequency in a sine-shaped well of the limiting hop's r²SCAN height, length and mass. That leaves out the entropy and the number of equivalent hops, which can add two or more decades, and an error of 0.1 eV is 0.75 decades at 400 °C.", "one pair's passages over the highest saddle": {"100 °C": {"r²SCAN": -32.9, "PBEsol": -32.1, "RPBE": -28.8, "optB86b-vdW": -30.4}, "400 °C": {"r²SCAN": -12.6, "PBEsol": -12.2, "RPBE": -10.3, "optB86b-vdW": -11.2}, "800 °C": {"r²SCAN": -3.2, "PBEsol": -2.9, "RPBE": -1.8, "optB86b-vdW": -2.3}}}, "the lowest form, in r²SCAN": {"form": "The guest is on a site of Ru, 0.18 Å from its centre. Empty site: Ru (3.2 Å from the guest).", "guest's nearest atoms' distances, Å": {"Al": [2.6, 2.6, 2.66, 2.66, 2.66, 2.66, 2.78, 2.78, 3.12], "Ru": [2.77, 2.9, 2.97, 2.98]}, "guest's Bader charge, e": -0.72, "guest's Bader volume, Å³": 16.9, "guest's moment, μB": 0.0, "relaxation volume, Å³": 1.3, "atoms around the guest (x y z from it, Å)": "Al -1.48 -1.57 1.45; Al -1.47 1.58 1.45; Al -1.52 -1.63 -1.44; Al 1.75 -1.45 1.37; Al 1.75 1.46 1.37; Al -1.52 1.64 -1.44; Ru 0.12 0.00 -2.77; Al 1.70 -1.63 -1.47; Al 1.70 1.64 -1.47; Ru -2.89 0.00 0.14; Ru 0.14 -2.97 0.14; Ru 0.14 2.98 0.14; Al 0.17 0.00 3.12"}, "the highest saddle, in r²SCAN": {"on a hop in which": "an atom of Ru moves 3.03 Å", "that atom's nearest atoms' distances, Å": {"Al": [2.31, 2.34, 2.43, 2.44]}, "guest's nearest atoms' distances, Å": {"Al": [2.59, 2.6, 2.63, 2.64, 2.64, 2.66, 2.72, 2.76, 3.16], "Ru": [2.82, 2.88, 2.91, 3.02]}, "guest's Bader charge, e": -0.67, "guest's Bader volume, Å³": 16.3, "guest's moment, μB": 0.0, "relaxation volume, Å³": 6.1, "atoms around the guest (x y z from it, Å)": "Al -1.47 1.55 1.46; Al -1.44 -1.60 1.46; Al 1.43 -1.51 1.61; Al -1.51 1.60 -1.45; Al 1.80 1.37 1.36; Al -1.50 -1.65 -1.45; Al 1.57 -1.61 -1.53; Al 1.76 1.55 -1.44; Ru 0.11 -0.01 -2.82; Ru -2.88 -0.04 0.14; Ru 0.18 2.90 0.15; Ru 0.18 -3.01 0.13; Al 0.12 0.02 3.16"}, "path": {"about": "Energies here are r²SCAN's with the quicker settings, over form A, which is the lowest with the final ones. These hops can be repeated without end, and each round advances the guest by 2.18 Å along [1 -1 0] on average.", "forms": {"A": {"energy, eV": 0.0, "form": "The guest is on a site of Ru, 0.18 Å from its centre. Empty site: Ru (3.2 Å from the guest)."}, "B": {"energy, eV": 0.43, "form": "The guest is on a site of Ru, 0.11 Å from its centre. Empty site: Ru (4.3 Å from the guest)."}}, "hops": [{"from": "A", "to": "B", "in which": "an atom of Ru moves 3.03 Å", "top, eV": 3.26}, {"from": "B", "to": "A", "in which": "an atom of Ru moves 3.03 Å", "top, eV": 3.26}, {"from": "A", "to": "A", "in which": "the guest moves 3.31 Å", "top, eV": 2.26}]}, "notes_on_the_results": {"doubts": ["A host atom's hop limits the path, and atoms can take wrong sites well under its top. Cycles with two host atoms on wrong sites weren't tried, so the barrier is an upper bound."]}, "run_times": ["r²SCAN relaxation of the perfect supercell, in our DFT code (125 atoms): 48 s on 16 vCPUs (AMD EPYC).", "r²SCAN single points at the full cutoff, on the fine mesh with a search for lower electronic states, and on the coarse mesh, in our DFT code, 8 runs (124 to 125 atoms): 29 to 35 s each on one H100.", "single points in PBEsol, RPBE, optB86b-vdW, in our DFT code, 4 runs (124 to 125 atoms): 10 to 27 s each on one H100.", "relaxations of a reference crystal or molecule in each functional, in our DFT code, 8 runs (1 to 5 atoms): 5 to 53 s each on 8 vCPUs (AMD EPYC).", "a search for forms and paths with the learned potential PET-MAD-S 1.6, which only proposes structures (124 atoms): 1,764 s on 8 vCPUs (AMD EPYC).", "a stretch of the search for the lowest path, which is many r²SCAN relaxations and elastic bands, in our DFT code (124 atoms): 171 s on one H100.", "a search for single sites' forms with the learned potential PET-MAD-S 1.6, which only proposes structures, 2 runs (124 to 125 atoms): 115 to 248 s each on 4 vCPUs (AMD EPYC, Intel Xeon).", "r²SCAN relaxations of one site, in our DFT code, 2 runs (124 to 125 atoms): 63 to 99 s each on 8 vCPUs (AMD EPYC, AMD EPYC 9755)."]}